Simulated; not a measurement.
{"material": "amorphous Bi₃₄Ti₇Te₅₉ oxide", "nominal_atomic_percent": {"Bi": 12.01, "O": 64.66, "Te": 20.85, "Ti": 2.47}, "how_its_cells_were_made": "The learned potential PET-MAD-S 1.6 cooled 6 melts of about 100 atoms (starting temperature 3500 to 4100 K) at 77 to 90 K/ps, with its pressure corrected to DFT's, to 45% of their starting temperature, and then to 300 K in a few ps. VASP, in r²SCAN+rVV10 without spin, then relaxed each glass's atoms and volume at 0 K. Springs kept the hot anions from pairing. So fast a quench leaves more disorder than a real glass has, and the composition may really crystallise or unmix.", "cell": "Number 4 of 6. One cell's values scatter about the glass's.", "atoms_in_the_cell": {"Bi": 12, "O": 64, "Te": 20, "Ti": 3}, "structure": {"method": "A learned potential's quench, last relaxed in r²SCAN+rVV10 by our DFT code.", "cubic_cell_side_angstrom": 11.703, "positions_angstrom": {"Bi": [[4.04, 1.03, 4.42], [9.22, 9.04, 1.01], [7.67, 2.75, 4.85], [5.45, 1.73, 0.16], [1.63, 10.27, 6.01], [8.74, 6.87, 7.79], [2.12, 5.8, 3.8], [9.45, 2.2, 8.5], [1.45, 11.32, 1.92], [11.28, 10.59, 9.9], [9.59, 1.66, 0.53], [1.27, 2.16, 10.05]], "O": [[9.1, 10.88, 11.11], [3.79, 4.95, 8.38], [4.32, 7.07, 6.79], [7.25, 1.02, 1.18], [6.12, 1.46, 3.72], [6.02, 8.51, 4.74], [2.49, 2.93, 7.0], [6.72, 5.84, 7.68], [11.19, 0.74, 2.5], [10.27, 8.04, 2.61], [4.86, 2.36, 8.88], [2.31, 0.59, 6.15], [2.9, 3.92, 11.53], [6.85, 0.71, 10.0], [8.87, 5.5, 5.92], [5.05, 1.82, 6.4], [2.94, 6.16, 1.67], [7.62, 10.98, 5.2], [11.24, 9.65, 0.43], [8.16, 8.58, 6.43], [4.26, 6.35, 4.06], [9.04, 10.7, 2.27], [11.63, 0.31, 5.39], [0.17, 10.29, 7.55], [9.86, 8.92, 8.46], [1.82, 11.21, 9.89], [2.18, 6.63, 10.75], [1.11, 4.98, 8.45], [4.21, 2.48, 1.9], [1.72, 1.69, 0.52], [7.56, 5.91, 1.18], [9.92, 3.82, 4.0], [11.21, 1.12, 10.61], [9.69, 2.81, 6.28], [7.06, 4.44, 3.57], [4.81, 4.34, 5.87], [11.58, 3.74, 10.57], [8.98, 11.61, 8.53], [0.18, 1.65, 7.88], [11.17, 6.12, 4.26], [2.0, 1.51, 3.11], [0.15, 10.09, 3.52], [1.94, 5.75, 6.06], [8.62, 2.88, 10.68], [2.29, 9.21, 0.6], [6.77, 10.06, 0.05], [1.49, 7.78, 3.67], [0.65, 8.55, 10.05], [4.57, 10.58, 10.03], [4.49, 11.5, 0.94], [10.91, 8.54, 5.76], [3.17, 10.14, 7.58], [4.87, 10.7, 5.02], [5.28, 9.29, 2.33], [0.23, 4.63, 2.06], [3.06, 10.81, 3.39], [9.36, 3.75, 1.29], [6.58, 3.56, 0.85], [9.49, 5.64, 10.85], [6.71, 5.03, 10.29], [7.33, 7.71, 9.44], [7.4, 2.21, 7.59], [8.62, 1.24, 3.5], [10.13, 4.69, 8.36]], "Te": [[5.41, 6.14, 5.56], [6.18, 4.98, 2.02], [10.21, 5.09, 2.48], [2.36, 2.91, 1.82], [0.9, 1.9, 6.17], [10.43, 11.38, 3.83], [7.74, 10.72, 9.82], [11.29, 5.37, 9.71], [5.95, 1.09, 8.0], [4.93, 9.79, 0.32], [3.5, 5.69, 11.68], [4.21, 9.24, 3.87], [7.21, 0.06, 2.86], [2.94, 9.78, 9.4], [10.04, 9.88, 6.87], [10.46, 4.55, 5.78], [2.47, 6.23, 7.76], [6.59, 9.73, 6.1], [0.88, 8.08, 0.15], [5.97, 6.44, 9.3]], "Ti": [[4.13, 3.38, 7.33], [8.22, 4.55, 11.42], [11.38, 7.97, 4.0]]}}, "density": {"method": "The volume that VASP's r²SCAN+rVV10 gave after the learned potential's quench.", "known_error": "It was 4% from the measured density (root mean square) in 45 oxide glasses and dense films.", "g_per_cm3": 6.45}, "thermal_conductivity": {"method": "Calculated by the harmonic theory of Allen and Feldman, in r²SCAN+rVV10 without spin, by our plane-wave PAW DFT code. That relaxed the cell's atoms again at its volume, to 0.003 eV/Å, and found its force constants by perturbation theory, at 500 eV and Γ. They were interpolated to 4×4×4 wavevectors, with the long-ranged forces of the Born charges. A mode's diffusivity sums its couplings to the others by the heat flux, and we gave that sum's delta function a Gaussian's standard deviation of 0.87 meV, which is four spacings of the lower half of the modes. The modes have Bose–Einstein statistics, and the structure is frozen at every temperature. Anharmonicity, the long free paths of sound waves, any electrons' heat and a film's interfaces are left out.", "known_error": "It usually reads low, and it failed its check on films. For about 55 bulk oxide glasses at room temperature, it gave a median 0.8 of the measured value, and 0.65 to 1.1 for eight in ten. About a quarter of those were measured as diffusivities, which we multiplied by our own heat capacities. For 19 oxide and nitride films the median was 0.8 too, but that range was 0.5 to 1.6, and it predicted the changes between one laboratory's films no better than assuming none. In–Zn and In–Ga–Zn oxides read 0.45 to 0.75, and no oxide of Hf or Zr could be checked. Other temperatures are nearly unchecked, and the cold values can be much lower still, as Si₃N₄'s was at 100 K.", "cautions": ["Some of these results are doubtful; see the notes after them."], "at_300_k_w_per_m_k": 0.51, "along_x_y_and_z_at_300_k_w_per_m_k": [0.544, 0.457, 0.528], "by_temperature_w_per_m_k": {"100 K": 0.3, "150 K": 0.383, "200 K": 0.44, "250 K": 0.481, "300 K": 0.51, "400 K": 0.546, "500 K": 0.566, "600 K": 0.579}, "notes_on_the_results": {"cautions": ["In this cell, some interpolated modes away from Γ are imaginary, and are left out."]}}, "dielectric_response": {"method": "Perturbation theory in r²SCAN+rVV10 by our DFT code, on a shifted 2×2×2 mesh, with the ions' part from the harmonic modes at Γ. One soft mode can dominate that part in a cell.", "known_error": "These weren't themselves checked against measurements. In 356 oxide cells both constants were a median 2% above those of a method in VASP, whose static constant erred by about 25% against measured oxides. That one was 1.6 to 1.8 times too high for five of nine films with much La or Zr, and only 0.4 to 0.6 of the four highest measured constants, those of Nb₂O₅, SrTa₂O₆, LaLuO₃ and a bismuth borate.", "electronic_dielectric_constant": 4.8, "static_dielectric_constant": 28.7, "mean_born_charges_e": {"Bi": 4.47, "O": -2.33, "Te": 4.05, "Ti": 4.85}}, "run_times": ["r²SCAN+rVV10 relaxation, perturbation theory with a field and Allen–Feldman sums in our DFT code (99 atoms): 783 s on 16 vCPUs (AMD EPYC)."]}